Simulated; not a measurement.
{"material": "amorphous Ga₀.₇Ba₀.₃O₁.₃₅ on GaN", "family": "amorphous insulators on GaN and silicon carbide", "design": {"channel": "GaN", "host": "Ga", "guest": "Ba", "share": 0.3, "nitrogen": 0}, "what": "one periodic stack of amorphous Ga₀.₇Ba₀.₃O₁.₃₅ and GaN(0001), with two interfaces", "formula": "Ba15Ga156H18N120O78", "method": "Quenched from the melt with the learned potential PET-MAD, and partly relaxed in r²SCAN with the channel's inner planes held. The barriers use this stack's line-up, HSE06 edges for the channel, and dielectric-dependent PBE0 edges for the vibrating glass. The channel is two mirrored halves, whose backs are capped with hydrogen and face each other across a gap.", "check_against_measurements": {"summary": "Barriers for holes were compared with 18 photoemission values from three groups, mostly of simple oxides on GaN. A change of insulator within one group's values was 0.63 eV off, against 1.03 eV for predicting no change, but among the metal oxides alone it was hardly better than predicting no change. Barriers for electrons failed the same check (1.6 eV off, no better than no change), and oxynitrides, the interface's own dipole and the other properties are unchecked.", "properties": {"barrier for holes": {"bar": "missed, with an error in a change of 0.63 eV, where 0.5 was allowed and predicting no change gives 1.03", "least_change_taken_as_resolved": "0.65 eV"}}, "failed": {"barrier for electrons": "an error in a change of 1.63 eV, against a bar of 0.50 and 1.60 for predicting no change"}}, "known_limit": "Against 12 measured cases on GaN and SiC, ten of this method's conduction edges were within about 0.8 eV, as often high as low. MgO's was about 3 eV too low, and that of an oxide of Al and Ti 1.5 eV too high. So a change in the barrier for electrons between insulators was no better than predicting none.", "caveats": ["By our own rule, a cell is partly crystallised if its cations' strongest Bragg peak is over half a perfect crystal's. Glassy ones have 0.15 to 0.4 of it, and some lie between.", "The hybrid's gaps of these glasses can miss those of real films by about 2 eV either way. Silica's is 9.9 eV against a measured 8.9 (Afanas'ev and Stesmans, 2000), and MgO's barriers on GaN are 2.3 eV for holes and 0.1 for electrons, against a measured 1.2 and 2.8 (Supardan and colleagues, 2019)."], "against_photoemission": "This very pair wasn't compared. In the check's Ga₂O₃ on GaN, the insulator's conduction edge over the channel's valence edge is 0.38 eV below one group's measured value, and the barrier for holes is within 0.1 eV of one group's measured value. This design may miss by another amount.", "quench_ps": 13.8, "partly_crystallised": false, "strongest_bragg_peak_of_the_cations": 0.18, "barriers_ev": {"electrons": 0.756, "holes": 1.154}, "r2scan_gap_at_one_k_point_ev": 1.977, "largest_force_left_ev_angstrom": 0.12, "structure_from_learned_potential": {"lattice_angstrom": [[9.567, 5.524, 0.0], [-9.567, 5.524, 0.0], [0.0, 0.0, 49.734]], "sites_fractional": [["Ga", 0.0025, 0.4974, 0.5638], ["Ga", 0.168, 0.8275, 0.5637], ["Ga", 0.0036, 0.9978, 0.564], ["Ga", 0.1655, 0.3262, 0.5637], ["Ga", 0.3346, 0.6619, 0.5628], ["Ga", 0.334, 0.1639, 0.5617], ["Ga", 0.5007, 0.4986, 0.5641], ["Ga", 0.6676, 0.8347, 0.5663], ["Ga", 0.4979, 0.9986, 0.5627], ["Ga", 0.6655, 0.3326, 0.5635], ["Ga", 0.8376, 0.6673, 0.564], ["Ga", 0.8328, 0.1645, 0.5632], ["N", 0.1674, 0.6625, 0.5507], ["N", 0.3307, 0.9949, 0.5505], ["N", 0.1673, 0.1636, 0.5502], ["N", 0.3332, 0.4943, 0.5509], ["N", 0.5007, 0.8315, 0.5514], ["N", 0.5008, 0.3334, 0.5505], ["N", 0.6686, 0.6673, 0.5527], ["N", 0.8354, 0.997, 0.5516], ["N", 0.6649, 0.1666, 0.5507], ["N", 0.8353, 0.4982, 0.5515], ["N", 0.003, 0.8309, 0.5509], ["N", 0.0014, 0.3317, 0.5514], ["Ga", 0.1666, 0.6662, 0.5117], ["Ga", 0.3327, 0.999, 0.5115], ["Ga", 0.1663, 0.1662, 0.5115], ["Ga", 0.3333, 0.4988, 0.5118], ["Ga", 0.5006, 0.833, 0.5121], ["Ga", 0.5004, 0.3338, 0.5116], ["Ga", 0.667, 0.6672, 0.5126], ["Ga", 0.8336, 0.9991, 0.5123], ["Ga", 0.6664, 0.167, 0.5117], ["Ga", 0.8337, 0.5, 0.5121], ["Ga", 0.0006, 0.8333, 0.5119], ["Ga", 0.0004, 0.3333, 0.512], ["N", 0.0, 0.5, 0.4991], ["N", 0.1667, 0.8333, 0.4991], ["N", 0.0, 0.0, 0.4991], ["N", 0.1667, 0.3333, 0.4991], ["N", 0.3333, 0.6667, 0.4991], ["N", 0.3333, 0.1667, 0.4991], ["N", 0.5, 0.5, 0.4991], ["N", 0.6667, 0.8333, 0.4991], ["N", 0.5, 0.0, 0.4991], ["N", 0.6667, 0.3333, 0.4991], ["N", 0.8333, 0.6667, 0.4991], ["N", 0.8333, 0.1667, 0.4991], ["Ga", 0.0, 0.5, 0.4597], ["Ga", 0.1667, 0.8333, 0.4597], ["Ga", 0.0, 0.0, 0.4597], ["Ga", 0.1667, 0.3333, 0.4597], ["Ga", 0.3333, 0.6667, 0.4597], ["Ga", 0.3333, 0.1667, 0.4597], ["Ga", 0.5, 0.5, 0.4597], ["Ga", 0.6667, 0.8333, 0.4597], ["Ga", 0.5, 0.0, 0.4597], ["Ga", 0.6667, 0.3333, 0.4597], ["Ga", 0.8333, 0.6667, 0.4597], ["Ga", 0.8333, 0.1667, 0.4597], ["N", 0.1667, 0.6667, 0.4468], ["N", 0.3333, 1.0, 0.4468], ["N", 0.1667, 0.1667, 0.4468], ["N", 0.3333, 0.5, 0.4468], ["N", 0.5, 0.8333, 0.4468], ["N", 0.5, 0.3333, 0.4468], ["N", 0.6667, 0.6667, 0.4468], ["N", 0.8333, 1.0, 0.4468], ["N", 0.6667, 0.1667, 0.4468], ["N", 0.8333, 0.5, 0.4468], ["N", 0.0, 0.8333, 0.4468], ["N", 1.0, 0.3333, 0.4468], ["Ga", 0.1667, 0.6667, 0.4075], ["Ga", 0.3333, 1.0, 0.4075], ["Ga", 0.1667, 0.1667, 0.4075], ["Ga", 0.3333, 0.5, 0.4075], ["Ga", 0.5, 0.8333, 0.4075], ["Ga", 0.5, 0.3333, 0.4075], ["Ga", 0.6667, 0.6667, 0.4075], ["Ga", 0.8333, 1.0, 0.4075], ["Ga", 0.6667, 0.1667, 0.4075], ["Ga", 0.8333, 0.5, 0.4075], ["Ga", 0.0, 0.8333, 0.4075], ["Ga", 1.0, 0.3333, 0.4075], ["N", 0.0, 0.5, 0.3946], ["N", 0.1667, 0.8333, 0.3946], ["N", 0.0, 0.0, 0.3946], ["N", 0.1667, 0.3333, 0.3946], ["N", 0.3333, 0.6667, 0.3946], ["N", 0.3333, 0.1667, 0.3946], ["N", 0.5, 0.5, 0.3946], ["N", 0.6667, 0.8333, 0.3946], ["N", 0.5, 0.0, 0.3946], ["N", 0.6667, 0.3333, 0.3946], ["N", 0.8333, 0.6667, 0.3946], ["N", 0.8333, 0.1667, 0.3946], ["Ga", 0.0, 0.5, 0.3553], ["Ga", 0.1667, 0.8333, 0.3553], ["Ga", 0.0, 0.0, 0.3553], ["Ga", 0.1667, 0.3333, 0.3553], ["Ga", 0.3333, 0.6667, 0.3553], ["Ga", 0.3333, 0.1667, 0.3553], ["Ga", 0.5, 0.5, 0.3553], ["Ga", 0.6667, 0.8333, 0.3553], ["Ga", 0.5, 0.0, 0.3553], ["Ga", 0.6667, 0.3333, 0.3553], ["Ga", 0.8333, 0.6667, 0.3553], ["Ga", 0.8333, 0.1667, 0.3553], ["N", 0.1667, 0.6667, 0.3424], ["N", 0.3333, 1.0, 0.3424], ["N", 0.1667, 0.1667, 0.3424], ["N", 0.3333, 0.5, 0.3424], ["N", 0.5, 0.8333, 0.3424], ["N", 0.5, 0.3333, 0.3424], ["N", 0.6667, 0.6667, 0.3424], ["N", 0.8333, 1.0, 0.3424], ["N", 0.6667, 0.1667, 0.3424], ["N", 0.8333, 0.5, 0.3424], ["N", 0.0, 0.8333, 0.3424], ["N", 1.0, 0.3333, 0.3424], ["H", 0.3333, 1.0, 0.3219], ["H", 0.1667, 0.1667, 0.3219], ["H", 0.3333, 0.5, 0.3219], ["H", 0.5, 0.8333, 0.3219], ["H", 0.6667, 0.6667, 0.3219], ["H", 0.6667, 0.1667, 0.3219], ["H", 0.8333, 0.5, 0.3219], ["H", 0.0, 0.8333, 0.3219], ["H", 1.0, 0.3333, 0.3219], ["Ga", 0.9821, 0.488, 0.9999], ["Ga", 0.1666, 0.8365, 0.9994], ["Ga", 0.9997, 0.0027, 0.0008], ["Ga", 0.172, 0.3313, 0.9987], ["Ga", 0.313, 0.6521, 0.9973], ["Ga", 0.3454, 0.1721, 0.0], ["Ga", 0.5043, 0.5012, 0.9994], ["Ga", 0.661, 0.8295, 0.0031], ["Ga", 0.5014, 1.0, 0.9992], ["Ga", 0.6927, 0.3448, 0.9991], ["Ga", 0.834, 0.6721, 0.0022], ["Ga", 0.8372, 0.1694, 0.9974], ["N", 0.1548, 0.6625, 0.0118], ["N", 0.3364, 0.0001, 0.0127], ["N", 0.1728, 0.1679, 0.0129], ["N", 0.3342, 0.4991, 0.0118], ["N", 0.4871, 0.8244, 0.0118], ["N", 0.5142, 0.3378, 0.0114], ["N", 0.6649, 0.6667, 0.0145], ["N", 0.8316, 0.0011, 0.0129], ["N", 0.6707, 0.1669, 0.0118], ["N", 0.8359, 0.5112, 0.0161], ["N", 0.0028, 0.839, 0.0133], ["N", 0.0036, 0.3315, 0.0116], ["Ga", 0.1649, 0.6661, 0.0514], ["Ga", 0.3339, 0.9999, 0.0519], ["Ga", 0.1679, 0.1673, 0.0519], ["Ga", 0.3335, 0.5003, 0.0514], ["Ga", 0.4968, 0.8317, 0.0516], ["Ga", 0.5029, 0.3344, 0.0514], ["Ga", 0.6663, 0.6659, 0.0529], ["Ga", 0.8336, 0.0011, 0.0521], ["Ga", 0.6676, 0.1668, 0.0514], ["Ga", 0.8335, 0.5011, 0.0537], ["Ga", 0.0007, 0.8342, 0.0523], ["Ga", 0.0005, 0.3327, 0.0515], ["N", 0.0, 0.5, 0.0651], ["N", 0.1667, 0.8333, 0.0651], ["N", 0.0, 0.0, 0.0651], ["N", 0.1667, 0.3333, 0.0651], ["N", 0.3333, 0.6667, 0.0651], ["N", 0.3333, 0.1667, 0.0651], ["N", 0.5, 0.5, 0.0651], ["N", 0.6667, 0.8333, 0.0651], ["N", 0.5, 0.0, 0.0651], ["N", 0.6667, 0.3333, 0.0651], ["N", 0.8333, 0.6667, 0.0651], ["N", 0.8333, 0.1667, 0.0651], ["Ga", 0.0, 0.5, 0.1044], ["Ga", 0.1667, 0.8333, 0.1044], ["Ga", 0.0, 0.0, 0.1044], ["Ga", 0.1667, 0.3333, 0.1044], ["Ga", 0.3333, 0.6667, 0.1044], ["Ga", 0.3333, 0.1667, 0.1044], ["Ga", 0.5, 0.5, 0.1044], ["Ga", 0.6667, 0.8333, 0.1044], ["Ga", 0.5, 0.0, 0.1044], ["Ga", 0.6667, 0.3333, 0.1044], ["Ga", 0.8333, 0.6667, 0.1044], ["Ga", 0.8333, 0.1667, 0.1044], ["N", 0.1667, 0.6667, 0.1173], ["N", 0.3333, 1.0, 0.1173], ["N", 0.1667, 0.1667, 0.1173], ["N", 0.3333, 0.5, 0.1173], ["N", 0.5, 0.8333, 0.1173], ["N", 0.5, 0.3333, 0.1173], ["N", 0.6667, 0.6667, 0.1173], ["N", 0.8333, 1.0, 0.1173], ["N", 0.6667, 0.1667, 0.1173], ["N", 0.8333, 0.5, 0.1173], ["N", 0.0, 0.8333, 0.1173], ["N", 1.0, 0.3333, 0.1173], ["Ga", 0.1667, 0.6667, 0.1567], ["Ga", 0.3333, 1.0, 0.1567], ["Ga", 0.1667, 0.1667, 0.1567], ["Ga", 0.3333, 0.5, 0.1567], ["Ga", 0.5, 0.8333, 0.1567], ["Ga", 0.5, 0.3333, 0.1567], ["Ga", 0.6667, 0.6667, 0.1567], ["Ga", 0.8333, 1.0, 0.1567], ["Ga", 0.6667, 0.1667, 0.1567], ["Ga", 0.8333, 0.5, 0.1567], ["Ga", 0.0, 0.8333, 0.1567], ["Ga", 1.0, 0.3333, 0.1567], ["N", 0.0, 0.5, 0.1695], ["N", 0.1667, 0.8333, 0.1695], ["N", 0.0, 0.0, 0.1695], ["N", 0.1667, 0.3333, 0.1695], ["N", 0.3333, 0.6667, 0.1695], ["N", 0.3333, 0.1667, 0.1695], ["N", 0.5, 0.5, 0.1695], ["N", 0.6667, 0.8333, 0.1695], ["N", 0.5, 0.0, 0.1695], ["N", 0.6667, 0.3333, 0.1695], ["N", 0.8333, 0.6667, 0.1695], ["N", 0.8333, 0.1667, 0.1695], ["Ga", 0.0, 0.5, 0.2089], ["Ga", 0.1667, 0.8333, 0.2089], ["Ga", 0.0, 0.0, 0.2089], ["Ga", 0.1667, 0.3333, 0.2089], ["Ga", 0.3333, 0.6667, 0.2089], ["Ga", 0.3333, 0.1667, 0.2089], ["Ga", 0.5, 0.5, 0.2089], ["Ga", 0.6667, 0.8333, 0.2089], ["Ga", 0.5, 0.0, 0.2089], ["Ga", 0.6667, 0.3333, 0.2089], ["Ga", 0.8333, 0.6667, 0.2089], ["Ga", 0.8333, 0.1667, 0.2089], ["N", 0.1667, 0.6667, 0.2218], ["N", 0.3333, 1.0, 0.2218], ["N", 0.1667, 0.1667, 0.2218], ["N", 0.3333, 0.5, 0.2218], ["N", 0.5, 0.8333, 0.2218], ["N", 0.5, 0.3333, 0.2218], ["N", 0.6667, 0.6667, 0.2218], ["N", 0.8333, 1.0, 0.2218], ["N", 0.6667, 0.1667, 0.2218], ["N", 0.8333, 0.5, 0.2218], ["N", 0.0, 0.8333, 0.2218], ["N", 1.0, 0.3333, 0.2218], ["H", 0.3333, 1.0, 0.2423], ["H", 0.1667, 0.1667, 0.2423], ["H", 0.3333, 0.5, 0.2423], ["H", 0.5, 0.8333, 0.2423], ["H", 0.6667, 0.6667, 0.2423], ["H", 0.6667, 0.1667, 0.2423], ["H", 0.8333, 0.5, 0.2423], ["H", 0.0, 0.8333, 0.2423], ["H", 1.0, 0.3333, 0.2423], ["O", 0.6826, 0.4494, 0.8337], ["O", 0.444, 0.8906, 0.746], ["O", 0.9158, 0.4885, 0.8913], ["Ga", 0.4241, 0.0179, 0.7254], ["Ga", 0.6753, 0.6749, 0.9505], ["Ba", 0.9179, 0.4197, 0.7378], ["Ga", 0.5143, 0.3545, 0.8514], ["O", 0.9023, 0.9961, 0.9058], ["O", 0.5254, 0.4202, 0.7243], ["Ga", 0.3687, 0.0209, 0.6229], ["Ga", 0.6785, 0.4628, 0.7964], ["Ba", 0.9675, 0.6147, 0.9369], ["O", 0.9199, 0.8439, 0.8002], ["Ba", 0.1132, 0.661, 0.797], ["O", 0.4859, 0.4879, 0.602], ["O", 0.4966, 0.0028, 0.6001], ["O", 0.0446, 0.9578, 0.7014], ["Ga", 0.6603, 0.0104, 0.6145], ["Ba", 0.6718, 0.9174, 0.7195], ["O", 0.2622, 0.9073, 0.7033], ["O", 0.5175, 0.2696, 0.884], ["O", 0.0405, 0.3096, 0.9193], ["O", 0.8246, 0.4777, 0.6507], ["O", 0.4961, 0.3015, 0.7864], ["O", 0.0773, 0.394, 0.7729], ["Ga", 0.3151, 0.7098, 0.7336], ["O", 0.354, 0.1705, 0.9632], ["O", 0.6899, 0.686, 0.9143], ["O", 0.839, 0.3923, 0.9718], ["O", 0.2898, 0.3353, 0.7511], ["O", 0.699, 0.0822, 0.6484], ["O", 0.4212, 0.1683, 0.837], ["Ga", 0.7605, 0.7929, 0.7788], ["O", 0.6647, 0.3738, 0.6006], ["Ba", 0.3497, 0.8276, 0.928], ["Ba", 0.7991, 0.2337, 0.8148], ["O", 0.1726, 0.86, 0.9618], ["O", 0.6583, 0.8196, 0.9656], ["Ga", 0.0946, 0.9722, 0.7878], ["Ga", 0.2774, 0.8133, 0.6744], ["O", 0.399, 0.4276, 0.8471], ["O", 0.1285, 0.6978, 0.652], ["Ga", 0.6725, 0.9769, 0.9506], ["Ga", 0.4988, 0.109, 0.8651], ["O", 0.0825, 0.9085, 0.7516], ["Ba", 0.9495, 0.276, 0.642], ["O", 0.1737, 0.1159, 0.9201], ["O", 0.2232, 0.6031, 0.9623], ["O", 0.8259, 0.6767, 0.9656], ["Ga", 0.7182, 0.8519, 0.8991], ["Ga", 0.3121, 0.4573, 0.618], ["Ba", 0.4098, 0.671, 0.8632], ["O", 0.36, 0.1224, 0.7385], ["O", 0.1772, 0.8076, 0.6017], ["O", 0.099, 0.8316, 0.9047], ["O", 0.9998, 0.5042, 0.6025], ["Ga", 0.1016, 0.2489, 0.7641], ["O", 0.1032, 0.6973, 0.8502], ["O", 0.528, 0.9991, 0.9625], ["O", 0.6582, 0.85, 0.6031], ["Ga", 0.0914, 0.8013, 0.7232], ["Ga", 0.0489, 0.9686, 0.8991], ["O", 0.9526, 0.6551, 0.7046], ["O", 0.1197, 0.1504, 0.793], ["Ga", 0.2135, 0.5142, 0.6806], ["O", 0.3649, 0.9293, 0.8747], ["O", 0.6474, 0.6103, 0.7907], ["O", 0.7629, 0.8818, 0.676], ["Ga", 0.9683, 0.5792, 0.6739], ["O", 0.8227, 0.4483, 0.7834], ["Ba", 0.1492, 0.2192, 0.846], ["Ga", 0.1936, 0.4632, 0.9369], ["Ga", 0.4877, 0.3189, 0.6189], ["Ba", 0.4183, 0.3569, 0.9229], ["O", 0.8016, 0.816, 0.7426], ["O", 0.2263, 0.5186, 0.6431], ["O", 0.8683, 0.6766, 0.6011], ["O", 0.551, 0.0698, 0.7933], ["O", 0.3537, 0.1633, 0.5986], ["O", 0.3187, 0.6965, 0.6946], ["Ga", 0.3966, 0.4775, 0.7247], ["Ga", 0.9464, 0.9436, 0.6704], ["O", 0.1447, 0.6815, 0.7427], ["Ga", 0.0204, 0.1634, 0.9414], ["O", 0.09, 0.9674, 0.8623], ["O", 0.2076, 0.0023, 0.6383], ["O", 0.5199, 0.5169, 0.9627], ["O", 0.1624, 0.3006, 0.601], ["Ba", 0.6737, 0.6944, 0.6422], ["O", 0.3107, 0.5666, 0.9098], ["O", 0.0596, 0.4112, 0.842], ["O", 0.8429, 0.1306, 0.9595], ["O", 0.5699, 0.0954, 0.7013], ["O", 0.2432, 0.9591, 0.7991], ["O", 0.0211, 0.0208, 0.9633], ["O", 0.4957, 0.1916, 0.6445], ["O", 0.0536, 0.1196, 0.6532], ["Ga", 0.5099, 0.8913, 0.7853], ["O", 0.1789, 0.3206, 0.9611], ["O", 0.3081, 0.6208, 0.599], ["O", 0.4112, 0.9236, 0.6509], ["O", 0.8134, 0.1599, 0.5989], ["O", 0.3395, 0.3217, 0.6387], ["O", 0.6265, 0.9371, 0.9151], ["O", 0.0425, 0.9947, 0.5999], ["Ba", 0.8247, 0.7202, 0.8466], ["Ga", 0.8377, 0.5074, 0.6152], ["Ga", 0.0264, 0.5173, 0.8641], ["Ga", 0.4398, 0.2951, 0.7515], ["Ba", 0.2881, 0.1825, 0.6867], ["Ga", 0.9712, 0.966, 0.7341], ["O", 0.4253, 0.6359, 0.7411], ["Ba", 0.3794, 0.5138, 0.7937], ["Ga", 0.417, 0.1128, 0.802], ["O", 0.6735, 0.1443, 0.8593], ["Ga", 0.0455, 0.8485, 0.6202], ["Ga", 0.1866, 0.0278, 0.9519], ["O", 0.3734, 0.7349, 0.8009], ["O", 0.0269, 0.4518, 0.6856], ["O", 0.2972, 0.4237, 0.6936], ["O", 0.9748, 0.1312, 0.7388], ["Ba", 0.7805, 0.2346, 0.9059], ["Ga", 0.1764, 0.6397, 0.6194], ["O", 0.6795, 0.9041, 0.7813], ["Ga", 0.5624, 0.0949, 0.665], ["Ga", 0.1711, 0.1467, 0.6234], ["O", 0.9308, 0.7983, 0.6489], ["O", 0.6664, 0.7973, 0.8647], ["Ga", 0.1773, 0.861, 0.8698]]}, "structure_after_r2scan": {"lattice_angstrom": [[9.567, 5.524, 0.0], [-9.567, 5.524, 0.0], [0.0, 0.0, 49.734]], "sites_fractional": [["Ga", 0.002, 0.497, 0.5642], ["Ga", 0.1678, 0.827, 0.564], ["Ga", 0.0037, 0.9974, 0.5642], ["Ga", 0.1653, 0.3258, 0.564], ["Ga", 0.3343, 0.6615, 0.5632], ["Ga", 0.3342, 0.1638, 0.562], ["Ga", 0.5005, 0.4983, 0.5645], ["Ga", 0.6675, 0.8347, 0.5663], ["Ga", 0.4978, 0.9984, 0.5631], ["Ga", 0.6651, 0.3324, 0.5637], ["Ga", 0.8374, 0.6676, 0.5642], ["Ga", 0.8328, 0.1644, 0.5635], ["N", 0.1671, 0.6619, 0.5509], ["N", 0.3308, 0.9948, 0.5507], ["N", 0.1675, 0.1634, 0.5504], ["N", 0.3331, 0.494, 0.551], ["N", 0.5002, 0.8312, 0.5515], ["N", 0.5008, 0.3335, 0.5507], ["N", 0.6684, 0.6672, 0.5528], ["N", 0.8358, 0.9971, 0.5517], ["N", 0.6648, 0.1664, 0.5509], ["N", 0.8352, 0.4982, 0.5517], ["N", 0.0032, 0.8308, 0.551], ["N", 0.0015, 0.3317, 0.5516], ["Ga", 0.1666, 0.6661, 0.5118], ["Ga", 0.3328, 0.9989, 0.5116], ["Ga", 0.1663, 0.1663, 0.5116], ["Ga", 0.3332, 0.4988, 0.512], ["Ga", 0.5005, 0.8331, 0.5122], ["Ga", 0.5004, 0.334, 0.5117], ["Ga", 0.6669, 0.6673, 0.5127], ["Ga", 0.8336, 0.9991, 0.5124], ["Ga", 0.6664, 0.167, 0.5118], ["Ga", 0.8337, 0.4999, 0.5121], ["Ga", 0.0006, 0.8334, 0.512], ["Ga", 0.0004, 0.3334, 0.5121], ["N", 0.0, 0.5, 0.4991], ["N", 0.1667, 0.8333, 0.4991], ["N", 0.0, 0.0, 0.4991], ["N", 0.1667, 0.3333, 0.4991], ["N", 0.3333, 0.6667, 0.4991], ["N", 0.3333, 0.1667, 0.4991], ["N", 0.5, 0.5, 0.4991], ["N", 0.6667, 0.8333, 0.4991], ["N", 0.5, 0.0, 0.4991], ["N", 0.6667, 0.3333, 0.4991], ["N", 0.8333, 0.6667, 0.4991], ["N", 0.8333, 0.1667, 0.4991], ["Ga", 0.0, 0.5, 0.4597], ["Ga", 0.1667, 0.8333, 0.4597], ["Ga", 0.0, 0.0, 0.4597], ["Ga", 0.1667, 0.3333, 0.4597], ["Ga", 0.3333, 0.6667, 0.4597], ["Ga", 0.3333, 0.1667, 0.4597], ["Ga", 0.5, 0.5, 0.4597], ["Ga", 0.6667, 0.8333, 0.4597], ["Ga", 0.5, 0.0, 0.4597], ["Ga", 0.6667, 0.3333, 0.4597], ["Ga", 0.8333, 0.6667, 0.4597], ["Ga", 0.8333, 0.1667, 0.4597], ["N", 0.1667, 0.6667, 0.4468], ["N", 0.3333, 1.0, 0.4468], ["N", 0.1667, 0.1667, 0.4468], ["N", 0.3333, 0.5, 0.4468], ["N", 0.5, 0.8333, 0.4468], ["N", 0.5, 0.3333, 0.4468], ["N", 0.6667, 0.6667, 0.4468], ["N", 0.8333, 1.0, 0.4468], ["N", 0.6667, 0.1667, 0.4468], ["N", 0.8333, 0.5, 0.4468], ["N", 0.0, 0.8333, 0.4468], ["N", 1.0, 0.3333, 0.4468], ["Ga", 0.1667, 0.6667, 0.4075], ["Ga", 0.3333, 1.0, 0.4075], ["Ga", 0.1667, 0.1667, 0.4075], ["Ga", 0.3333, 0.5, 0.4075], ["Ga", 0.5, 0.8333, 0.4075], ["Ga", 0.5, 0.3333, 0.4075], ["Ga", 0.6667, 0.6667, 0.4075], ["Ga", 0.8333, 1.0, 0.4075], ["Ga", 0.6667, 0.1667, 0.4075], ["Ga", 0.8333, 0.5, 0.4075], ["Ga", 0.0, 0.8333, 0.4075], ["Ga", 1.0, 0.3333, 0.4075], ["N", 0.0, 0.5, 0.3946], ["N", 0.1667, 0.8333, 0.3946], ["N", 0.0, 0.0, 0.3946], ["N", 0.1667, 0.3333, 0.3946], ["N", 0.3333, 0.6667, 0.3946], ["N", 0.3333, 0.1667, 0.3946], ["N", 0.5, 0.5, 0.3946], ["N", 0.6667, 0.8333, 0.3946], ["N", 0.5, 0.0, 0.3946], ["N", 0.6667, 0.3333, 0.3946], ["N", 0.8333, 0.6667, 0.3946], ["N", 0.8333, 0.1667, 0.3946], ["Ga", 0.0, 0.5, 0.3553], ["Ga", 0.1667, 0.8333, 0.3553], ["Ga", 0.0, 0.0, 0.3553], ["Ga", 0.1667, 0.3333, 0.3553], ["Ga", 0.3333, 0.6667, 0.3553], ["Ga", 0.3333, 0.1667, 0.3553], ["Ga", 0.5, 0.5, 0.3553], ["Ga", 0.6667, 0.8333, 0.3553], ["Ga", 0.5, 0.0, 0.3553], ["Ga", 0.6667, 0.3333, 0.3553], ["Ga", 0.8333, 0.6667, 0.3553], ["Ga", 0.8333, 0.1667, 0.3553], ["N", 0.1667, 0.6667, 0.3424], ["N", 0.3333, 1.0, 0.3424], ["N", 0.1667, 0.1667, 0.3424], ["N", 0.3333, 0.5, 0.3424], ["N", 0.5, 0.8333, 0.3424], ["N", 0.5, 0.3333, 0.3424], ["N", 0.6667, 0.6667, 0.3424], ["N", 0.8333, 1.0, 0.3424], ["N", 0.6667, 0.1667, 0.3424], ["N", 0.8333, 0.5, 0.3424], ["N", 0.0, 0.8333, 0.3424], ["N", 1.0, 0.3333, 0.3424], ["H", 0.3333, 1.0, 0.3219], ["H", 0.1667, 0.1667, 0.3219], ["H", 0.3333, 0.5, 0.3219], ["H", 0.5, 0.8333, 0.3219], ["H", 0.6667, 0.6667, 0.3219], ["H", 0.6667, 0.1667, 0.3219], ["H", 0.8333, 0.5, 0.3219], ["H", 0.0, 0.8333, 0.3219], ["H", 1.0, 0.3333, 0.3219], ["Ga", 0.9824, 0.4889, 0.9999], ["Ga", 0.1666, 0.8373, 0.9997], ["Ga", 0.9997, 0.0034, 0.0009], ["Ga", 0.1718, 0.3324, 0.9987], ["Ga", 0.3133, 0.6532, 0.9975], ["Ga", 0.3447, 0.1724, 1.0], ["Ga", 0.5039, 0.5018, 0.9995], ["Ga", 0.6612, 0.8304, 0.0031], ["Ga", 0.5015, 0.0008, 0.9995], ["Ga", 0.6924, 0.3453, 0.9991], ["Ga", 0.8338, 0.6724, 0.0024], ["Ga", 0.8371, 0.1698, 0.9975], ["N", 0.1549, 0.6632, 0.0119], ["N", 0.3365, 0.001, 0.0128], ["N", 0.1728, 0.169, 0.0129], ["N", 0.3342, 0.4999, 0.0118], ["N", 0.4876, 0.8252, 0.0119], ["N", 0.5138, 0.3382, 0.0114], ["N", 0.6647, 0.6674, 0.0144], ["N", 0.8317, 0.0016, 0.0129], ["N", 0.6713, 0.1679, 0.012], ["N", 0.8357, 0.5114, 0.0163], ["N", 0.0027, 0.8397, 0.0134], ["N", 0.0034, 0.332, 0.0117], ["Ga", 0.1648, 0.6662, 0.0515], ["Ga", 0.3338, 0.0002, 0.0519], ["Ga", 0.1679, 0.1675, 0.0519], ["Ga", 0.3334, 0.5004, 0.0514], ["Ga", 0.4967, 0.8317, 0.0516], ["Ga", 0.5029, 0.3344, 0.0513], ["Ga", 0.6663, 0.6661, 0.0529], ["Ga", 0.8336, 0.0011, 0.0522], ["Ga", 0.6676, 0.167, 0.0515], ["Ga", 0.8335, 0.5011, 0.0537], ["Ga", 0.0007, 0.8342, 0.0523], ["Ga", 0.0005, 0.3328, 0.0515], ["N", 0.0, 0.5, 0.0651], ["N", 0.1667, 0.8333, 0.0651], ["N", 0.0, 0.0, 0.0651], ["N", 0.1667, 0.3333, 0.0651], ["N", 0.3333, 0.6667, 0.0651], ["N", 0.3333, 0.1667, 0.0651], ["N", 0.5, 0.5, 0.0651], ["N", 0.6667, 0.8333, 0.0651], ["N", 0.5, 0.0, 0.0651], ["N", 0.6667, 0.3333, 0.0651], ["N", 0.8333, 0.6667, 0.0651], ["N", 0.8333, 0.1667, 0.0651], ["Ga", 0.0, 0.5, 0.1044], ["Ga", 0.1667, 0.8333, 0.1044], ["Ga", 0.0, 0.0, 0.1044], ["Ga", 0.1667, 0.3333, 0.1044], ["Ga", 0.3333, 0.6667, 0.1044], ["Ga", 0.3333, 0.1667, 0.1044], ["Ga", 0.5, 0.5, 0.1044], ["Ga", 0.6667, 0.8333, 0.1044], ["Ga", 0.5, 0.0, 0.1044], ["Ga", 0.6667, 0.3333, 0.1044], ["Ga", 0.8333, 0.6667, 0.1044], ["Ga", 0.8333, 0.1667, 0.1044], ["N", 0.1667, 0.6667, 0.1173], ["N", 0.3333, 1.0, 0.1173], ["N", 0.1667, 0.1667, 0.1173], ["N", 0.3333, 0.5, 0.1173], ["N", 0.5, 0.8333, 0.1173], ["N", 0.5, 0.3333, 0.1173], ["N", 0.6667, 0.6667, 0.1173], ["N", 0.8333, 1.0, 0.1173], ["N", 0.6667, 0.1667, 0.1173], ["N", 0.8333, 0.5, 0.1173], ["N", 0.0, 0.8333, 0.1173], ["N", 1.0, 0.3333, 0.1173], ["Ga", 0.1667, 0.6667, 0.1567], ["Ga", 0.3333, 1.0, 0.1567], ["Ga", 0.1667, 0.1667, 0.1567], ["Ga", 0.3333, 0.5, 0.1567], ["Ga", 0.5, 0.8333, 0.1567], ["Ga", 0.5, 0.3333, 0.1567], ["Ga", 0.6667, 0.6667, 0.1567], ["Ga", 0.8333, 1.0, 0.1567], ["Ga", 0.6667, 0.1667, 0.1567], ["Ga", 0.8333, 0.5, 0.1567], ["Ga", 0.0, 0.8333, 0.1567], ["Ga", 1.0, 0.3333, 0.1567], ["N", 0.0, 0.5, 0.1695], ["N", 0.1667, 0.8333, 0.1695], ["N", 0.0, 0.0, 0.1695], ["N", 0.1667, 0.3333, 0.1695], ["N", 0.3333, 0.6667, 0.1695], ["N", 0.3333, 0.1667, 0.1695], ["N", 0.5, 0.5, 0.1695], ["N", 0.6667, 0.8333, 0.1695], ["N", 0.5, 0.0, 0.1695], ["N", 0.6667, 0.3333, 0.1695], ["N", 0.8333, 0.6667, 0.1695], ["N", 0.8333, 0.1667, 0.1695], ["Ga", 0.0, 0.5, 0.2089], ["Ga", 0.1667, 0.8333, 0.2089], ["Ga", 0.0, 0.0, 0.2089], ["Ga", 0.1667, 0.3333, 0.2089], ["Ga", 0.3333, 0.6667, 0.2089], ["Ga", 0.3333, 0.1667, 0.2089], ["Ga", 0.5, 0.5, 0.2089], ["Ga", 0.6667, 0.8333, 0.2089], ["Ga", 0.5, 0.0, 0.2089], ["Ga", 0.6667, 0.3333, 0.2089], ["Ga", 0.8333, 0.6667, 0.2089], ["Ga", 0.8333, 0.1667, 0.2089], ["N", 0.1667, 0.6667, 0.2218], ["N", 0.3333, 1.0, 0.2218], ["N", 0.1667, 0.1667, 0.2218], ["N", 0.3333, 0.5, 0.2218], ["N", 0.5, 0.8333, 0.2218], ["N", 0.5, 0.3333, 0.2218], ["N", 0.6667, 0.6667, 0.2218], ["N", 0.8333, 1.0, 0.2218], ["N", 0.6667, 0.1667, 0.2218], ["N", 0.8333, 0.5, 0.2218], ["N", 0.0, 0.8333, 0.2218], ["N", 1.0, 0.3333, 0.2218], ["H", 0.3333, 1.0, 0.2423], ["H", 0.1667, 0.1667, 0.2423], ["H", 0.3333, 0.5, 0.2423], ["H", 0.5, 0.8333, 0.2423], ["H", 0.6667, 0.6667, 0.2423], ["H", 0.6667, 0.1667, 0.2423], ["H", 0.8333, 0.5, 0.2423], ["H", 0.0, 0.8333, 0.2423], ["H", 1.0, 0.3333, 0.2423], ["O", 0.6747, 0.4482, 0.834], ["O", 0.4363, 0.8886, 0.7467], ["O", 0.9036, 0.4905, 0.8913], ["Ga", 0.4234, 0.0182, 0.7255], ["Ga", 0.6753, 0.6756, 0.9505], ["Ba", 0.911, 0.4268, 0.7382], ["Ga", 0.5063, 0.3534, 0.8517], ["O", 0.9, 0.9979, 0.9067], ["O", 0.51, 0.4225, 0.7252], ["Ga", 0.3708, 0.0236, 0.6234], ["Ga", 0.6704, 0.4622, 0.7968], ["Ba", 0.9654, 0.6154, 0.9369], ["O", 0.9116, 0.8358, 0.8009], ["Ba", 0.1045, 0.6689, 0.7974], ["O", 0.4852, 0.4874, 0.6023], ["O", 0.4966, 0.0023, 0.6005], ["O", 0.0416, 0.9582, 0.7023], ["Ga", 0.6605, 0.0097, 0.6147], ["Ba", 0.651, 0.8905, 0.7192], ["O", 0.2601, 0.9089, 0.7035], ["O", 0.5139, 0.2691, 0.8843], ["O", 0.0392, 0.3107, 0.919], ["O", 0.8159, 0.4851, 0.6509], ["O", 0.4892, 0.3002, 0.787], ["O", 0.0619, 0.3903, 0.7744], ["Ga", 0.3033, 0.7098, 0.7341], ["O", 0.3516, 0.1704, 0.963], ["O", 0.6898, 0.6877, 0.9144], ["O", 0.8399, 0.395, 0.9719], ["O", 0.2766, 0.329, 0.7536], ["O", 0.6984, 0.0795, 0.6488], ["O", 0.415, 0.1675, 0.8373], ["Ga", 0.7535, 0.7886, 0.7793], ["O", 0.6638, 0.3726, 0.6009], ["Ba", 0.3462, 0.83, 0.9283], ["Ba", 0.7968, 0.2367, 0.8145], ["O", 0.1703, 0.8605, 0.9621], ["O", 0.6589, 0.8209, 0.9656], ["Ga", 0.0843, 0.9723, 0.7889], ["Ga", 0.2738, 0.8139, 0.6746], ["O", 0.391, 0.427, 0.8482], ["O", 0.1267, 0.6982, 0.652], ["Ga", 0.6713, 0.9778, 0.9505], ["Ga", 0.4958, 0.1103, 0.8648], ["O", 0.0784, 0.9143, 0.7524], ["Ba", 0.9482, 0.2751, 0.6425], ["O", 0.1709, 0.1178, 0.9201], ["O", 0.2239, 0.6049, 0.9626], ["O", 0.8252, 0.6765, 0.9658], ["Ga", 0.7166, 0.8533, 0.8993], ["Ga", 0.3109, 0.4576, 0.6185], ["Ba", 0.4114, 0.6903, 0.8629], ["O", 0.3617, 0.1246, 0.7385], ["O", 0.1756, 0.8058, 0.6019], ["O", 0.098, 0.835, 0.9049], ["O", 0.9977, 0.5033, 0.603], ["Ga", 0.0867, 0.2455, 0.7658], ["O", 0.1001, 0.6974, 0.8509], ["O", 0.5271, 0.9989, 0.9629], ["O", 0.659, 0.8501, 0.6032], ["Ga", 0.0863, 0.8095, 0.7231], ["Ga", 0.046, 0.9704, 0.8991], ["O", 0.9492, 0.6592, 0.7048], ["O", 0.1004, 0.1458, 0.7951], ["Ga", 0.2031, 0.514, 0.681], ["O", 0.3614, 0.9305, 0.8747], ["O", 0.6363, 0.6072, 0.7911], ["O", 0.7616, 0.8771, 0.6765], ["Ga", 0.9619, 0.5858, 0.6736], ["O", 0.8178, 0.4538, 0.7839], ["Ba", 0.1383, 0.2229, 0.8475], ["Ga", 0.1903, 0.4657, 0.9367], ["Ga", 0.4875, 0.3196, 0.6192], ["Ba", 0.414, 0.3567, 0.9229], ["O", 0.7968, 0.813, 0.7432], ["O", 0.2237, 0.5181, 0.6436], ["O", 0.8671, 0.6773, 0.6014], ["O", 0.543, 0.0667, 0.7941], ["O", 0.3552, 0.1646, 0.5989], ["O", 0.3141, 0.6961, 0.695], ["Ga", 0.3722, 0.4683, 0.7265], ["Ga", 0.9453, 0.9431, 0.6707], ["O", 0.1357, 0.686, 0.7433], ["Ga", 0.0186, 0.1642, 0.9414], ["O", 0.0834, 0.9674, 0.8623], ["O", 0.2084, 0.0033, 0.6386], ["O", 0.5193, 0.5174, 0.9627], ["O", 0.1625, 0.3006, 0.6014], ["Ba", 0.6766, 0.694, 0.6415], ["O", 0.2999, 0.5752, 0.9091], ["O", 0.0383, 0.4012, 0.8434], ["O", 0.8421, 0.1312, 0.9596], ["O", 0.5702, 0.0925, 0.7017], ["O", 0.2345, 0.9609, 0.8001], ["O", 0.0206, 0.0225, 0.9636], ["O", 0.4968, 0.1927, 0.645], ["O", 0.0525, 0.1187, 0.6537], ["Ga", 0.5019, 0.8886, 0.7858], ["O", 0.1763, 0.323, 0.961], ["O", 0.3074, 0.6205, 0.5994], ["O", 0.41, 0.9239, 0.6515], ["O", 0.8136, 0.1597, 0.5993], ["O", 0.3385, 0.322, 0.6391], ["O", 0.6231, 0.9368, 0.9151], ["O", 0.0417, 0.9941, 0.6003], ["Ba", 0.8207, 0.7152, 0.8481], ["Ga", 0.8357, 0.5074, 0.6152], ["Ga", 0.0163, 0.5176, 0.8646], ["Ga", 0.4308, 0.2947, 0.7523], ["Ba", 0.2866, 0.1843, 0.687], ["Ga", 0.9636, 0.9673, 0.7346], ["O", 0.4043, 0.6276, 0.7429], ["Ba", 0.3705, 0.5127, 0.7956], ["Ga", 0.4101, 0.1119, 0.8023], ["O", 0.6693, 0.1429, 0.8587], ["Ga", 0.0472, 0.8491, 0.6206], ["Ga", 0.1842, 0.0278, 0.9517], ["O", 0.3652, 0.736, 0.8027], ["O", 0.0173, 0.4555, 0.6854], ["O", 0.2701, 0.4116, 0.6958], ["O", 0.9636, 0.1292, 0.7401], ["Ba", 0.7821, 0.2323, 0.9045], ["Ga", 0.175, 0.6388, 0.6196], ["O", 0.6686, 0.8962, 0.7815], ["Ga", 0.5625, 0.0937, 0.6654], ["Ga", 0.1695, 0.1465, 0.6238], ["O", 0.9352, 0.7985, 0.6498], ["O", 0.6683, 0.8028, 0.8647], ["Ga", 0.1741, 0.8641, 0.8696]]}, "definitions": "The barrier for holes is the channel's valence edge less the insulator's, and that for electrons is the insulator's conduction edge less the channel's. By our own rule, the glass's valence edge passes over one filled level for every 20 anions, which in oxides usually puts it 0.2 to 0.7 eV under the highest, and with nitrogen can put it further. Its conduction edge passes over up to as many empty levels that are spread over fewer than ten atoms.", "run_times": ["r²SCAN and HSE06 on the channel's crystal (4 atoms): 11 s on 16 vCPUs (Intel Xeon).", "melt, quench and vibrations of the glass with PET-MAD, 6 runs (113 atoms): 2,467 to 2,678 s each on 4 vCPUs (AMD EPYC).", "r²SCAN relaxation of the glass in the DFT code, 6 runs (113 atoms): 236 to 598 s each on 16 vCPUs (AMD EPYC, Intel Xeon).", "levels of the glass in the DFT code, once with HSE06 and twice with dielectric-dependent PBE0, 6 runs (113 atoms): 511 to 1,018 s each on 16 vCPUs (AMD EPYC, Intel Xeon).", "melt and quench of the insulator on the channel with PET-MAD, 10 runs (297 atoms): 653 to 1,509 s each on 16 vCPUs (AMD EPYC).", "r²SCAN relaxation of the stack in the DFT code, 10 runs (387 atoms): 439 to 1,197 s each on 16 vCPUs (Intel Xeon)."]}